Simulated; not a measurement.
{"formula": "NbMo5", "space_group": "Cmmm", "property": "orbital make-up of the electronic states", "method": {"name": "r²SCAN, with Löwdin's projections of the states", "program": "our DFT code", "known_error": "In our tests on 61 crystals, our DFT code and VASP agreed within 0.05 eV on a centre and 1 point on a share nine times in ten, but another choice of orbitals often changes a share by 10 to 60% of itself, and typically moves a centre by 0.1 eV, or by 0.3 for an early metal's d and 0.7 for a metal's p."}, "notes": ["Our DFT code projects the states on free atoms' orbitals, made orthogonal by Löwdin's method, and our own script averages over energy, so counts and shares are approximate.", "A shell's centre is the mean energy of the middle 80% of its filled states, over all its element's atoms, and its marks are the means around their 10% and 90% points. Its count includes its share of the bonds, so a formally empty shell has one too.", "Energies are from the Fermi level, and states are counted down to −17 eV. A shell may have gaps between its marks, so its centre is a mean and needn't be a level. Weight in a distant band can pull a mark far out, and the centre too.", "Densities of states are of both spins, and are converged to about 5%, except beside narrow peaks and in dips. Those at the Fermi level are averaged over about 0.1 eV, so beside a steep edge they take in its tail.", "The rest of the states lies in shells that aren't named, such as most elements' outer s, or in no orbital, as between the atoms. Most metals' empty p shells aren't projected on, so their neighbours' counts and shares take in part of that weight."], "structure": {"cell": {"a": 4.487, "b": 9.526, "c": 4.487}, "sites": [["Nb", "2a", 0, 0, 0], ["Mo", "2c", 0.5, 0, 0.5], ["Mo", "4i", 0, 0.3313, 0], ["Mo", "4j", 0, 0.1682, 0.5]], "relaxed_in": "r²SCAN", "starting_structure": "a calculated one from the Alexandria database"}, "values": {"filled_shells": {"Nb 4d": {"electrons_per_atom": 4.1, "centre_eV": -2.61, "lower_mark_eV": -4.5, "upper_mark_eV": -0.9}, "Mo 4d": {"electrons_per_atom": 5.2, "centre_eV": -2.73, "lower_mark_eV": -4.5, "upper_mark_eV": -1.0}}, "states_at_the_fermi_level_per_eV_per_atom": 0.49, "mean_states_per_eV_per_atom_in_ranges_from_the_fermi_level": {"−1.5 to 0 eV": 0.81, "−0.3 to 0 eV": 0.47, "0 to 0.3 eV": 0.52, "0 to 1.5 eV": 0.83}, "shares_at_the_fermi_level_percent": {"Mo 4d": 70, "Nb 4d": 15, "the rest": 15}, "states_at_the_fermi_level_per_eV_per_atom_of_its_element": {"Nb 4d": 0.43, "Mo 4d": 0.41}}, "ground_state": {"method": "r²SCAN", "program": "our DFT code", "energy_above_hull_meV_per_atom": 0, "magnetic_order": "none"}, "notes_on_the_results": {"notes": ["Within 1.5 eV of the Fermi level the density of states, per eV and atom and averaged over about 0.1 eV, is highest (1.75) at the lower end of that range. Within 1.5 eV of the Fermi level it is lowest (0.46) at −0.50 eV."]}, "run_times": {"this_property": ["Our DFT code, r²SCAN single point with density of states (6 atoms, 648 k-points, 3,840-point k-mesh for the density of states): 18 s on 16 vCPUs (AMD EPYC)."]}}